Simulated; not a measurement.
{"formula": "MnGeSe3", "space_group": "R-3", "property": "Bader charges", "method": {"name": "r²SCAN+rVV10, with Bader's analysis of the density", "program": "our DFT code", "known_error": "In our tests on over 100 crystals, our DFT code's and VASP's mean charges of an element differed by 0.01 e in the median, and by about 0.3 e at most, in perchlorates, where our DFT code's match a calculation with all the electrons."}, "notes": ["A Bader charge is not an oxidation state: in a salt it's usually smaller, and in an alloy it also counts how the atoms share the space.", "Our own script averages the atoms' charges, and gives any maximum of the density on a bond between two like atoms of a non-metal or metalloid to those atoms.", "Electrons between the atoms, as in an electride, count as an atom's unless the density has a maximum there.", "The remaining notes are on the crystal's structure and ground state.", "Without a U, r²SCAN+rVV10 can turn an insulating sulfide or selenide with moments into a metal, as r²SCAN did GaV₄S₈ in our tests, though most such metals had no gap in HSE06 either.", "r²SCAN+rVV10 can give a metal moments that are too large, or that the real one lacks, and can choose the wrong order."], "caution": "The crystal's structure or ground state is in some doubt; see the notes after the results.", "values": {"mean_charges_e": {"Mn": 1.17, "Ge": 0.75, "Se": -0.64}, "mean_basin_volumes_Å3": {"Mn": 11.8, "Ge": 16.1, "Se": 28.6}}, "structure": {"cell": {"a": 6.38, "c": 19.375}, "sites": [["Mn", "6c", 0, 0, 0.1658], ["Ge", "6c", 0, 0, 0.439], ["Se", "18f", 0.0023, 0.3638, 0.4139]], "relaxed_in": "r²SCAN+rVV10", "starting_structure": "a calculated one from the Alexandria database"}, "ground_state": {"method": "r²SCAN+rVV10", "program": "our DFT code", "energy_above_hull_meV_per_atom": 50, "magnetic_order": "ferromagnetic"}, "notes_on_the_results": {"notes": ["The remaining notes are on the crystal's structure and ground state.", "The Mn ions lie on a symmetry axis and, by a rough count from the net moment, may have their d level partly filled. Uniform strains that split it led to no clearly lower state, but no run started from a Jahn–Teller distortion that alternates from ion to ion. So r²SCAN+rVV10 could have missed a gap that needs such a distortion, or an order of the orbitals or charges."]}, "run_times": {"this_property": ["Our DFT code, r²SCAN+rVV10 single point with Bader charges (10 atoms, 8×8×8 k-mesh, spin-polarised): 53 s on 16 vCPUs (AMD EPYC)."]}}